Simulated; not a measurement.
{"formula": "C2H8AuBrN4S2", "space_group": "C2/c", "property": "Bader charges", "method": {"name": "r²SCAN+rVV10, with Bader's analysis of the density", "program": "our DFT code", "known_error": "In our tests on over 100 crystals, our DFT code's and VASP's mean charges of an element differed by 0.01 e in the median, and by about 0.3 e at most, in perchlorates, where our DFT code's match a calculation with all the electrons."}, "notes": ["A Bader charge is not an oxidation state: in a salt it's usually smaller, and in an alloy it also counts how the atoms share the space.", "Our own script averages the atoms' charges, and gives any maximum of the density on a bond between two like atoms of a non-metal or metalloid to those atoms.", "The values leave out spin–orbit coupling.", "The remaining notes are on the crystal's structure and ground state.", "In a crystal of molecules, the gap in r²SCAN+rVV10 was typically 35 to 45% narrower than by G₀W₀ in our tests.", "With spin–orbit coupling a gap in r²SCAN+rVV10 is usually too narrow, so it needn't be nearer the real one than the gap without."], "structure": {"cell": {"a": 8.613, "b": 16.118, "c": 6.469, "beta": 98.06}, "sites": [["Au", "4a", 0, 0, 0], ["C", "8f", 0.2414, 0.1375, 0.206], ["N", "8f", 0.1823, 0.4298, 0.718], ["N", "8f", 0.2127, 0.2889, 0.7165], ["H", "8f", 0.1024, 0.4254, 0.5864], ["H", "8f", 0.1213, 0.284, 0.5997], ["H", "8f", 0.2141, 0.4866, 0.7746], ["H", "8f", 0.2219, 0.2623, 0.2418], ["S", "8f", 0.0888, 0.1343, 0.003], ["Br", "4e", 0, 0.3689, 0.25]], "relaxed_in": "r²SCAN+rVV10", "starting_structure": "a measured one from the Crystallography Open Database"}, "values": {"mean_charges_e": {"Au": 0.1, "C": 1.06, "N": -1.3, "H": 0.47, "S": -0.02, "Br": -0.75}, "mean_basin_volumes_Å3": {"Au": 26.5, "C": 6.3, "N": 15.9, "H": 3.3, "S": 26.0, "Br": 41.4}}, "ground_state": {"method": "r²SCAN+rVV10", "program": "our DFT code", "energy_above_hull_meV_per_atom": 49, "magnetic_order": "none"}, "run_times": {"this_property": ["Our DFT code, r²SCAN+rVV10 single point with Bader charges (36 atoms, 90 k-points): 25 s on 16 vCPUs (AMD EPYC)."]}}